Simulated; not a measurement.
{"material": "amorphous SiO₂/largely crystalline HfO₂ with an oxide layer of 75% P and 25% Nd", "family": "dipole layers between amorphous silica and largely crystalline hafnia", "design": {"dopant": "P", "codopant": "Nd", "share": 25}, "added_cations_1e14_per_cm2": {"Nd": 1.81, "P": 5.44}, "method": "Learned potentials made this structure. NEP89 quenched the two films, and PET-MAD relaxed them, and then, with every mass set to 25 u, melted the middle of the stack at 5000 K, held it at 3200 K for 4.5 ps, cooled it to 1400 K in 9 ps and then to 100 K, and relaxed it. r²SCAN in our DFT code at 500 eV (PAW, Γ point, dipole correction) then relaxed it for up to 12 steps, towards 0.12 eV/Å. Atoms tagged 0 stayed where the potentials put them, and those tagged 2 moved as one body. The undoped stacks' and crystalline oxides' values were calculated beforehand in our DFT code, with the same PAW files. A threshold shift is the vacuum step of a blank, which is the same stack with a layer of HfO₂, less this stack's. The learned potential is poor for open 4f shells, so it melted La in place of Nd, and only the DFT relaxation tells the two apart. There Nd is trivalent, with its 4f electrons held in the core, so their levels are left out of the gap. In trials with P alone, no chain of bonds joined the silica to the hafnia in 3 of 16 cells. The shift of such a cell is that of two separate faces with the oxide between them, and not of a bonded gate stack.", "check_against_measurements": "This method missed its check: for six elements, differences between mean shifts were 0.32 V off, where 0.25 was allowed and predicting no change gives 0.44. That supports a large change's direction, and not its size. The other quantities are unchecked. No measured shift was compared for Nd. No measured shift was compared for P.", "limits": "There is no silicon channel, gate metal or fixed charge, and the layer was put at the interface by hand. The potentials have no explicit long-range electrostatics. PET-MAD's energies favour large dipoles more than r²SCAN's do, so it probably exaggerates differences between layers. The slab's free faces can set its gap. The melt's height is fixed by an assumed volume for each oxide, which the added thickness mostly repeats.", "note": "This is one small glass. Its step scatters from glass to glass by 0.6 to 1.2 V, depending on the layer, so only the mean of many is a prediction. A state's shares are as our DFT code divides it among the atoms, and another division would give other shares.", "caution": "Some of these results are doubtful; see the notes after them.", "zero_of_the_shifts": "The blank only adds HfO₂ to HfO₂, which should shift nothing, yet its vacuum step lies 0.26 ± 0.05 V from that of the stack with no layer, for an unknown cause. So the zero of these shifts is unsure by about that much, and those from the blank were mostly more negative than the measured ones.", "threshold_shift_of_all_cells_V": {"mean": -0.706, "standard_error": 0.099, "cells": 126, "mean_from_the_stack_with_no_layer": -0.432}, "r2SCAN": {"vacuum_step_hafnia_less_silica_eV": -0.313, "slab_gap_eV": 3.965, "highest_filled_state_shares": {"O": 0.93, "Si": 0.0, "Hf": 0.06, "P": 0.0, "Nd": 0.0}, "lowest_empty_state_shares": {"O": 0.41, "Si": 0.0, "Hf": 0.59, "P": 0.0, "Nd": 0.0}, "threshold_shift_V": -1.053, "largest_force_left_eV_per_angstrom": 0.118, "dopants": {"Nd": {"effective_coordination_number": 5.33, "oxygen_bond_angstrom": 2.372, "share_of_its_oxygens_on_Si": 0.09, "share_of_its_oxygens_on_Hf": 0.27}, "P": {"effective_coordination_number": 3.93, "oxygen_bond_angstrom": 1.537, "share_of_its_oxygens_on_Si": 0.25, "share_of_its_oxygens_on_Hf": 0.46}}, "Si_O_Si_bridges": 44, "oxygens_on_one_Si": 8, "O_O_bonds": 0}, "structure_from_the_learned_potentials": {"cell_angstrom": [10.5, 10.5, 30.0], "elements": "O O O O O Si Si O Si Si Si Si O O O O O O Si O O O Si O Si Si O Si Si O O O O O O Si O O O O Si O O O O Si Si Si O O O Si Si Si O O O O O O O Si O O O Si O O Si Si O O Hf O O O Hf Hf O O O O Hf O O Hf O O Hf O Hf O O O Hf O O O O O Hf Hf O O O O O O O Hf O O O O O O O Hf Hf Hf Hf O O O O O Hf O O Hf Hf O O Hf Hf O O Hf Hf O Hf Hf O O O P P O O O O P Nd O P O O O O O O P O O P O O O O Nd", "tags": "00011101110100101100001110110011101000110001010010101100001001111000111112211211212111211122221112222112222221121112112221112222221211211211122111111111111111111111111111", "positions_angstrom": [[0.65, 7.372, 8.638], [7.923, 1.244, 8.867], [8.606, 9.774, 5.854], [9.977, 3.734, 17.368], [2.865, 10.434, 10.875], [7.896, 6.811, 10.02], [7.054, 9.508, 6.297], [6.779, 7.219, 11.128], [7.952, 2.8, 9.148], [6.646, 7.327, 12.741], [3.577, 5.791, 7.229], [3.193, 9.779, 12.325], [9.646, 9.429, 8.162], [1.666, 3.479, 5.302], [8.991, 7.961, 10.126], [0.365, 2.667, 7.4], [8.961, 3.82, 12.895], [2.044, 9.863, 13.398], [6.63, 6.561, 7.032], [2.725, 1.775, 6.924], [2.504, 6.864, 6.63], [7.392, 6.573, 8.477], [1.881, 2.796, 11.965], [0.982, 1.576, 11.37], [5.674, 3.628, 10.854], [6.426, 0.661, 8.604], [5.773, 0.402, 10.105], [8.336, 4.188, 11.475], [10.016, 9.482, 6.594], [9.395, 3.806, 5.529], [8.864, 3.054, 10.443], [8.673, 5.533, 10.659], [4.579, 0.039, 12.653], [0.58, 0.2, 6.411], [4.957, 2.386, 11.576], [1.262, 1.297, 7.413], [8.175, 3.65, 7.842], [7.003, 2.709, 5.603], [6.424, 3.138, 9.539], [3.628, 8.284, 11.973], [0.353, 3.848, 6.253], [1.536, 0.612, 8.842], [5.041, 6.431, 7.321], [4.774, 4.809, 10.301], [3.737, 4.37, 6.483], [3.644, 6.823, 12.575], [5.783, 1.675, 5.912], [3.136, 2.977, 5.918], [10.219, 5.861, 13.858], [4.432, 2.27, 5.185], [1.035, 3.994, 12.634], [7.929, 3.869, 6.256], [3.182, 4.965, 10.195], [1.393, 0.308, 10.4], [6.676, 9.743, 7.87], [6.801, 7.912, 6.127], [5.627, 1.62, 7.547], [6.175, 0.134, 5.47], [5.218, 6.616, 13.045], [0.434, 5.36, 6.87], [0.163, 8.031, 6.177], [10.256, 8.55, 9.358], [0.446, 9.496, 10.481], [6.771, 4.221, 11.86], [6.246, 7.37, 16.64], [0.928, 6.899, 7.083], [2.892, 5.455, 8.66], [7.207, 5.324, 6.145], [5.526, 0.863, 11.659], [10.3, 4.267, 13.594], [2.551, 3.515, 10.659], [2.771, 6.579, 13.897], [10.016, 5.913, 17.632], [1.491, 0.204, 22.802], [10.236, 8.31, 24.812], [6.629, 1.495, 21.088], [4.937, 5.705, 20.631], [3.239, 1.621, 23.285], [0.969, 5.047, 18.897], [8.637, 9.474, 20.724], [6.74, 0.251, 24.757], [4.707, 2.346, 14.936], [10.237, 6.869, 23.289], [6.925, 6.57, 21.149], [3.71, 4.155, 20.447], [8.238, 4.543, 20.813], [4.987, 7.984, 22.998], [4.48, 1.95, 18.583], [1.581, 0.488, 20.517], [8.206, 2.876, 15.79], [4.988, 9.457, 24.387], [8.499, 5.456, 22.803], [3.238, 0.252, 24.758], [8.485, 7.982, 23.001], [0.122, 3.085, 19.37], [1.658, 1.851, 18.992], [10.407, 4.184, 21.029], [6.734, 8.31, 24.815], [4.988, 2.735, 22.995], [6.739, 5.5, 24.757], [4.988, 4.207, 24.386], [1.339, 5.734, 20.764], [10.295, 1.468, 20.962], [10.241, 5.501, 24.762], [3.238, 5.502, 24.76], [3.239, 8.312, 24.813], [8.499, 0.204, 22.803], [1.49, 5.454, 22.803], [10.24, 0.25, 24.76], [3.236, 0.537, 17.788], [8.68, 5.681, 19.247], [8.488, 2.733, 23.0], [3.153, 6.67, 21.114], [2.68, 9.915, 19.277], [1.018, 6.332, 16.447], [1.487, 7.982, 23.002], [7.12, 8.391, 18.86], [2.587, 5.686, 15.59], [3.236, 6.872, 23.287], [6.736, 6.871, 23.289], [1.488, 9.457, 24.388], [4.898, 10.191, 17.186], [7.319, 0.641, 18.312], [2.72, 2.225, 13.305], [4.993, 0.208, 22.802], [10.24, 3.06, 24.81], [8.488, 9.456, 24.387], [6.736, 3.061, 24.811], [1.491, 2.732, 22.998], [1.49, 4.206, 24.387], [8.384, 7.692, 20.156], [3.24, 3.06, 24.812], [0.983, 9.389, 17.011], [4.843, 2.486, 20.483], [6.737, 1.623, 23.287], [10.318, 6.92, 21.127], [10.238, 1.454, 16.378], [8.492, 4.206, 24.387], [6.799, 9.392, 17.254], [10.245, 10.354, 18.966], [8.268, 0.789, 20.13], [10.24, 1.619, 23.286], [4.989, 5.457, 22.801], [6.282, 4.064, 20.59], [3.212, 1.484, 21.191], [5.541, 6.157, 17.255], [7.388, 10.303, 13.706], [2.881, 5.979, 11.405], [8.826, 6.1, 15.92], [5.281, 6.324, 18.769], [2.663, 3.724, 15.304], [9.083, 6.72, 14.546], [0.339, 10.135, 14.816], [9.571, 8.11, 14.547], [9.662, 2.803, 16.142], [10.496, 3.469, 14.974], [2.588, 1.257, 15.729], [8.871, 10.481, 13.613], [6.141, 4.785, 16.99], [4.092, 6.18, 16.655], [8.614, 2.882, 19.605], [10.193, 9.324, 17.837], [9.998, 7.863, 18.482], [6.837, 10.477, 15.12], [3.205, 2.351, 14.827], [7.812, 6.522, 13.622], [6.86, 8.887, 13.19], [6.879, 0.822, 12.602], [8.966, 9.458, 16.91], [6.221, 2.33, 16.8]]}, "structure_after_r2SCAN": {"cell_angstrom": [10.5, 10.5, 30.0], "elements": "O O O O O Si Si O Si Si Si Si O O O O O O Si O O O Si O Si Si O Si Si O O O O O O Si O O O O Si O O O O Si Si Si O O O Si Si Si O O O O O O O Si O O O Si O O Si Si O O Hf O O O Hf Hf O O O O Hf O O Hf O O Hf O Hf O O O Hf O O O O O Hf Hf O O O O O O O Hf O O O O O O O Hf Hf Hf Hf O O O O O Hf O O Hf Hf O O Hf Hf O O Hf Hf O Hf Hf O O O P P O O O O P Nd O P O O O O O O P O O P O O O O Nd", "tags": "00011101110100101100001110110011101000110001010010101100001001111000111112211211212111211122221112222112222221121112112221112222221211211211122111111111111111111111111111", "positions_angstrom": [[0.65, 7.372, 8.638], [7.923, 1.244, 8.867], [8.606, 9.774, 5.854], [9.871, 3.897, 17.206], [2.825, 10.724, 10.934], [7.875, 6.85, 10.005], [7.054, 9.508, 6.297], [6.694, 7.32, 10.999], [7.938, 2.803, 9.15], [6.579, 7.519, 12.602], [3.577, 5.791, 7.229], [3.144, 9.881, 12.283], [9.646, 9.429, 8.162], [1.666, 3.479, 5.302], [9.015, 7.957, 10.136], [0.365, 2.667, 7.4], [8.93, 3.894, 12.879], [2.046, 9.973, 13.399], [6.63, 6.561, 7.032], [2.725, 1.775, 6.924], [2.504, 6.864, 6.63], [7.392, 6.573, 8.477], [1.776, 2.876, 11.856], [0.82, 1.675, 11.298], [5.625, 3.615, 10.831], [6.426, 0.661, 8.604], [5.722, 0.38, 10.053], [8.26, 4.2, 11.474], [10.016, 9.482, 6.594], [9.395, 3.806, 5.529], [8.835, 3.087, 10.441], [8.576, 5.556, 10.675], [4.618, -0.028, 12.6], [0.58, 0.2, 6.411], [4.85, 2.375, 11.486], [1.262, 1.297, 7.413], [8.175, 3.65, 7.842], [7.003, 2.709, 5.603], [6.408, 3.128, 9.53], [3.366, 8.402, 11.7], [0.353, 3.848, 6.253], [1.536, 0.612, 8.842], [5.041, 6.431, 7.321], [4.76, 4.815, 10.278], [3.737, 4.37, 6.483], [3.531, 7.007, 12.437], [5.783, 1.675, 5.912], [3.136, 2.977, 5.918], [10.13, 6.087, 13.561], [4.432, 2.27, 5.185], [0.974, 4.132, 12.473], [7.929, 3.869, 6.256], [3.172, 4.97, 10.175], [1.332, 0.392, 10.406], [6.676, 9.743, 7.87], [6.801, 7.912, 6.127], [5.627, 1.62, 7.547], [6.175, 0.134, 5.47], [5.106, 6.934, 12.934], [0.434, 5.36, 6.87], [0.163, 8.031, 6.177], [10.271, 8.559, 9.366], [0.485, 9.511, 10.478], [6.701, 4.176, 11.873], [6.223, 7.634, 16.316], [0.928, 6.899, 7.083], [2.892, 5.455, 8.66], [7.207, 5.324, 6.145], [5.466, 0.879, 11.588], [10.275, 4.48, 13.449], [2.495, 3.532, 10.553], [2.643, 6.831, 13.753], [9.92, 6.122, 17.409], [1.349, 0.567, 22.492], [10.093, 8.672, 24.502], [6.476, 1.836, 20.786], [4.814, 6.076, 20.328], [3.096, 1.983, 22.976], [0.866, 5.289, 18.65], [8.508, 9.806, 20.4], [6.597, 0.614, 24.447], [4.707, 2.494, 14.706], [10.094, 7.232, 22.979], [6.758, 6.963, 20.856], [3.572, 4.531, 20.124], [8.121, 4.83, 20.55], [4.844, 8.346, 22.688], [4.464, 2.338, 18.282], [1.492, 0.738, 20.215], [8.201, 3.041, 15.55], [4.845, 9.82, 24.077], [8.356, 5.818, 22.493], [3.095, 0.614, 24.448], [8.342, 8.344, 22.691], [0.043, 3.344, 19.184], [1.582, 2.126, 18.717], [10.281, 4.515, 20.787], [6.591, 8.672, 24.505], [4.845, 3.098, 22.685], [6.597, 5.863, 24.448], [4.846, 4.569, 24.076], [1.228, 6.068, 20.475], [10.205, 1.779, 20.672], [10.098, 5.863, 24.452], [3.096, 5.865, 24.45], [3.096, 8.674, 24.503], [8.356, 0.566, 22.493], [1.348, 5.817, 22.493], [10.098, 0.612, 24.45], [3.249, 0.863, 17.563], [8.551, 5.966, 18.99], [8.346, 3.095, 22.69], [3.024, 7.034, 20.804], [2.703, 10.225, 19.032], [0.93, 6.558, 16.239], [1.345, 8.345, 22.692], [7.072, 8.663, 18.531], [2.506, 5.898, 15.415], [3.094, 7.234, 22.978], [6.593, 7.234, 22.979], [1.346, 9.819, 24.078], [4.922, 10.559, 16.923], [7.28, 0.968, 18.014], [2.656, 2.333, 13.163], [4.85, 0.571, 22.492], [10.097, 3.422, 24.5], [8.346, 9.818, 24.078], [6.594, 3.424, 24.501], [1.348, 3.095, 22.688], [1.348, 4.568, 24.077], [8.271, 8.0, 19.894], [3.098, 3.423, 24.502], [0.981, 9.543, 16.786], [4.697, 2.864, 20.203], [6.595, 1.985, 22.977], [10.206, 7.263, 20.827], [10.28, 1.673, 16.046], [8.349, 4.569, 24.077], [6.785, 9.702, 16.958], [10.32, 10.528, 18.771], [8.109, 1.128, 19.882], [10.097, 1.982, 22.976], [4.847, 5.819, 22.491], [6.147, 4.42, 20.348], [3.081, 1.847, 20.89], [5.502, 6.438, 16.942], [7.455, 10.47, 13.49], [2.868, 5.985, 11.37], [8.77, 6.216, 15.676], [5.246, 6.61, 18.455], [2.726, 3.954, 15.054], [9.001, 6.89, 14.33], [0.256, 10.245, 14.697], [9.444, 8.296, 14.365], [9.649, 3.014, 15.933], [10.519, 3.841, 14.894], [2.565, 1.508, 15.582], [8.926, 10.69, 13.369], [6.061, 5.045, 16.676], [4.043, 6.489, 16.366], [8.508, 3.181, 19.383], [10.203, 9.528, 17.626], [9.939, 8.074, 18.229], [6.904, 10.633, 14.898], [3.206, 2.544, 14.646], [7.706, 6.662, 13.455], [6.95, 9.064, 12.954], [6.866, 0.984, 12.437], [8.99, 9.752, 16.697], [6.184, 2.631, 16.552]]}, "notes_on_the_results": {"known_limit": "Where our DFT code holds a lanthanide's 4f shell in the core, it uses pslibrary's PAW files with an added f projector. That projector was set by agreement with VASP, so a repeat in VASP isn't wholly independent. "}, "run_times": ["melt and quench of 2 cells with the learned potential PET-MAD, 64 runs (170 atoms): 2,519 to 5,143 s each on 4 vCPUs (AMD EPYC, Intel Xeon).", "r²SCAN relaxation in our DFT code, 127 runs (170 atoms): 147 to 1,183 s each on 16 vCPUs (AMD EPYC, Intel Xeon).", "HSE06 single point in our DFT code, 4 runs (170 atoms): 701 to 963 s each on 16 vCPUs (Intel Xeon).", "r²SCAN relaxation in our DFT code (170 atoms): 905 s on 16 vCPUs (Intel Xeon)."]}